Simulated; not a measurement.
{"formula": "Eu2B5O9Br", "space_group": "Pnn2", "property": "surface energy and band edges", "of": {"face": "(1 0 0)", "terminations": ["O, with Eu (out of EuO) at 0.73 Å, B (out of B2Br2) at 1.33 Å, O (out of EuO) at 1.84 Å, O at 2.14 Å and BO at 3.33 Å beneath it as cut", "O, with Eu (out of EuO) at 0.73 Å, BBr2 (out of B2Br2) at 1.32 Å, O (out of EuO) at 1.84 Å, O at 2.14 Å and BO at 3.33 Å beneath it as cut"]}, "method": {"name": "r²SCAN on a slab", "program": "dft"}, "notes": ["The cut isn't flat, but goes round some atoms.", "The cut breaks 10.7 Eu–O (2.60 to 3.06 Å), 5.4 Eu–Br (3.01 to 3.10 Å) and 2.7 B–O (1.52 Å) bonds per nm², for the two new faces together.", "The slab's two sides differ, so its energy and stress are their means, and any pair of numbers is in the order of the terminations.", "The slab is bare and stoichiometric. A learned potential (PET-OMat) chose its cut.", "The remaining notes are on the crystal's structure and ground state.", "r²SCAN can make the volume of a compound of divalent Eu 5% too small.", "r²SCAN puts europium's filled 4f states too high, so the real gap may be much wider than r²SCAN's.", "r²SCAN can choose the wrong magnetic order, or give one to a crystal that really has none."], "caution": "Some of these results are doubtful; see the notes after them.", "values": {"mean_surface_energy_J_per_m2": null, "ionisation_energy_eV": null, "electron_affinity_eV": null}, "structure": {"cell": {"a": 11.377, "b": 11.508, "c": 6.48}, "sites": [["Eu", "4c", 0.0519, 0.2454, 0], ["Eu", "4c", 0.2376, 0.4665, 0.3444], ["B", "4c", 0.0015, 0.7502, 0.4687], ["B", "4c", 0.1734, 0.7248, 0.6963], ["B", "4c", 0.2006, 0.813, 0.3444], ["B", "4c", 0.2212, 0.2048, 0.5282], ["B", "4c", 0.2365, 0.0358, 0.3054], ["O", "4c", 0.0459, 0.715, 0.6533], ["O", "4c", 0.0725, 0.7924, 0.3158], ["O", "4c", 0.1158, 0.2622, 0.4249], ["O", "4c", 0.1799, 0.7535, 0.9143], ["O", "4c", 0.2125, 0.0763, 0.4977], ["O", "4c", 0.2282, 0.2214, 0.7479], ["O", "4c", 0.228, 0.8148, 0.5662], ["O", "4c", 0.2319, 0.9231, 0.244], ["O", "4c", 0.2318, 0.6122, 0.65], ["Br", "2a", 0, 0, 0.8669], ["Br", "2b", 0, 0.5, 0.1278]], "relaxed_in": "r²SCAN", "starting_structure": "a calculated one from the Materials Project", "slab": {"atoms": 136, "thickness_A": 22.8, "surface_cell": {"a": 6.48, "b": 11.51, "gamma": 90.0}}}, "ground_state": {"method": "r²SCAN", "program": "dft", "energy_above_hull_meV_per_atom": 0, "magnetic_order": "ferromagnetic"}, "notes_on_the_results": {"notes": ["As cut, the slab has an electric field inside, from a polar cut or from charge that passes between its sides, and it wasn't relaxed. Another termination of this face needn't have one. Such a field tilts a slab's levels, and makes its energy depend on its thickness. So its figures are unreliable, and none is given as a value."], "on_the_method": {"known_error": "None applies, since it gives no value."}}, "run_times": {"this_property": ["The learned potential PET-OMat, first guess at the structure, which DFT may not use (68 atoms): 13 s on 4 vCPUs (Intel Xeon).", "The learned potential PET-OMat, screening and relaxations of candidate slabs, 6 runs: from 10 s (at most 96 atoms) to 13 min (at most 200 atoms, 4 faces) on 16 vCPUs, summing to 29 min.", "r²SCAN single point, 19 runs (spin-polarised): from 37 s (68 atoms, 24 k-points) to 14 min (204 atoms, 8 k-points, cell with vacuum) on 16 vCPUs, summing to 99 min.", "r²SCAN single point, 9 runs (spin-polarised, cell with vacuum): from 11 min (136 atoms, 45 k-points) to 47 min (204 atoms, 36 k-points) on 32 vCPUs, summing to 3.9 h.", "r²SCAN relaxation in a fixed cell, 5 runs (spin-polarised, cell with vacuum): from 1.8 min (68 atoms, 6 k-points, 9 steps) to 17 min (136 atoms, 18 k-points, 6 steps) on 16 vCPUs, summing to 39 min.", "r²SCAN relaxation in a fixed cell, 2 runs (204 atoms, spin-polarised, cell with vacuum): 14 min (12 k-points, 5 steps) and 33 min (18 k-points, 8 steps) on 32 vCPUs (Intel Xeon).", "r²SCAN single point with band energies, 2 runs (204 atoms, spin-polarised, cell with vacuum): 29 min (25 k-points, bands at 12 k-points) and 38 min (36 k-points, bands at 17 k-points) on 32 vCPUs (Intel Xeon).", "r²SCAN single point with band energies (68 atoms, 8 k-points, bands at 1 k-point, spin-polarised): 30 s on 16 vCPUs (Intel Xeon).", "HSE06 single point, 2 runs (8 k-points, spin-polarised): 66 s (68 atoms) and 60 min (136 atoms, cell with vacuum) on 32 vCPUs.", "Together these used 264 vCPU-hours.", "These runs were for 7 cuts of its faces together."]}}